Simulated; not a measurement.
{"material": "CuAl₂ on GaN(000-1)", "family": "contacts to nitride semiconductors", "design": {"semiconductor": "GaN", "face": "(000-1)", "contact": "CuAl2"}, "name": "CuAl₂ on GaN(000-1)", "semiconductor": "GaN", "semiconductor_face": "(000-1)", "contact": "CuAl2", "contact_structure": "relaxed from COD 9012196", "contact_space_group": "I4/mcm", "spin": "none, so any magnetic order is left out", "terminating_element": null, "segregated_element": null, "method": "Periodic cells of alternating semiconductor and contact, each with two interfaces and its own orientation of the contact, which takes the strain. The learned potential PET-MAD chose each cell's endings and arrangement. Our DFT code then relaxed all but the semiconductor's middle in r²SCAN (PAW, 480 eV). A barrier joins r²SCAN's Fermi level to the bulk's HSE06 band edges through the electrostatic potential in that middle, with spin–orbit coupling in the valence edge. It is the named face's, and the interface energy is the mean of that face's and the opposite one's. The interface energy is against the bulk semiconductor and the strained contact, whose strain energy is the learned potential's, at the chemical potentials given, which are in the middle of any range that is left free, and against the pure element for any added atoms. That with no reservoir has each cell at the potentials that favour it least, of those that the two crystals allow. A relaxation has settled once its forces are under 0.12 eV/Å and the next step promises under 0.03 eV, or once they are under 0.35 eV/Å and two steps have gained under 0.03 eV.", "check_against_measurements": {"summary": "This method failed its comparison with measurements on such contacts. Against published electron barriers of 13 contacts on GaN and AlN, it was 1.16 eV off (root mean square), though studies of n-type and p-type layers differ by more than that among themselves. Within one study, the difference between two contacts was 1.00 eV off, which is worse than the 0.42 eV of predicting none. AlGaN₂, BN, most compounds and interface energies are unchecked. That comparison came before the search was made to favour stoichiometric faces, and a rerun of most of its cases was still worse than predicting none. The calculated gaps of GaN and AlN are 3.15 and 5.61 eV, against a measured 3.43 (Liu et al., MRS Proceedings) and 6.02 (Physical Review B 82, 075208, 2010). So these values are this method's, and aren't known to be a real contact's.", "properties": {}}, "notes": ["on this polar face the barrier is rough, as the potential's slope in the semiconductor's middle is followed in a straight line to the face", "every interface is clean and at 0 K; the search lets the outer 3 to 4 Å of each crystal mix, which for a reactive metal can take up most or all of the contact, as that may be only 11 Å thick", "the search is short and can miss the lowest arrangement, and the barriers have no image lowering or band bending", "the k-mesh is shifted to leave out the zone's centre, so states at a band's very edge aren't sampled; a negative barrier means that the Fermi level lies in the band, and its size is rough", "VASP supplied the band edges' small steps from the k-mesh to the true extrema, and the spin–orbit shift", "in choosing the cells, any more or less N than a stoichiometric face has was priced at whichever end of the semiconductor's range of chemical potentials favours it least", "the search could add or remove outer atoms, so the element that meets the contact needn't be the one that usually ends this face"], "caution": "Some of these results are doubtful; see the notes after them.", "electron_barrier_eV": 0.4, "hole_barrier_eV": 2.75, "hse06_band_gap_eV": 3.15, "interface_energy_J_per_m2": -0.94, "interface_energy_with_no_reservoir_J_per_m2": -0.16, "values_are": "means over the cells", "cells_without_a_result": 0, "barrier_standard_error_eV": 0.27, "barrier_standard_error_is": "from the 0.27 eV by which such a contact's cells usually scatter", "chemical_potentials_against_the_elements_eV": {"Ga": -0.65, "N": -0.65, "Cu": -0.24, "Al": -0.12}, "cells": [{"contact_face": "(110)", "contact_strains_percent": [1.5, -0.5], "area_angstrom2": 61.6, "formula": "Al42Cu18Ga63N71", "electron_barrier_eV": 0.4, "hole_barrier_eV": 2.75, "interface_energy_J_per_m2": -0.94, "rough_electron_barrier_at_the_opposite_face_eV": 0.41, "k_mesh": [4, 4, 1], "largest_force_eV_per_angstrom": 0.048, "relaxation_settled": true, "thickest_mixed_layer_angstrom": 0.8, "contact_atoms": 60, "contact_atoms_over_3.6_angstrom_from_the_semiconductors": 32, "structure_from_the_learned_potential": {"lattice_angstrom": [[6.377, 5.523, 0.0], [-7.971, 2.761, 0.0], [1.868, -0.052, 38.631]], "species": ["Al", "Al", "Al", "Cu", "Cu", "Cu", "Cu", "Cu", "Cu", "Al", "Al", "Al", "Al", "Al", "Al", "Al", "N", "Al", "N", "N", "N", "N", "N", "Al", "N", "Al", "N", "Ga", "Ga", "Ga", "Ga", "Ga", "N", "N", "N", "N", "N", "N", "Ga", "Ga", "Ga", "Ga", "Ga", "Ga", "Ga", "N", "N", "N", "N", "Ga", "N", "N", "N", "Ga", "Ga", "Ga", "Ga", "Ga", "Ga", "Ga", "Ga", "N", "N", "N", "N", "N", "N", "N", "Ga", "Ga", "Ga", "Ga", "Ga", "Ga", "Ga", "N", "N", "N", "N", "N", "N", "N", "Ga", "Ga", "Ga", "Ga", "Ga", "Ga", "Ga", "N", "N", "N", "N", "N", "N", "N", "Ga", "Ga", "Ga", "Ga", "Ga", "Ga", "Ga", "N", "N", "N", "N", "N", "N", "N", "Ga", "Ga", "Ga", "Ga", "Ga", "Ga", "Ga", "N", "N", "N", "N", "N", "N", "N", "Ga", "Ga", "Ga", "Ga", "Ga", "Ga", "Ga", "N", "N", "N", "N", "N", "N", "N", "Ga", "Ga", "Ga", "Ga", "Ga", "Ga", "Ga", "N", "N", "N", "N", "N", "N", "N", "Al", "Al", "Al", "Al", "Al", "Al", "Al", "N", "Cu", "Al", "Cu", "Cu", "Cu", "Cu", "Cu", "Al", "Al", "Al", "Al", "Al", "Al", "Al", "Al", "Al", "Al", "Al", "Al", "Cu", "Cu", "Cu", "Cu", "Cu", "Cu", "Al", "Al", "Al", "Al", "Al", "Al", "Al", "Al", "Al"], "cartesian_positions_angstrom": [[4.782, 5.608, -16.513], [-4.787, 3.742, -16.59], [0.017, 4.539, -16.508], [0.815, 6.906, -15.778], [-4.012, 6.041, -15.732], [-2.422, 4.162, -15.711], [-7.114, 3.263, -15.721], [-0.783, 2.317, -15.564], [2.372, 5.08, -15.647], [-3.21, 1.904, -15.541], [-1.587, 6.465, -15.736], [1.619, 2.754, -15.362], [1.603, 6.424, -13.286], [-1.577, 0.965, -13.222], [3.219, 3.71, -13.231], [-3.176, 3.689, -13.216], [1.598, 2.752, -12.73], [-0.047, 3.659, -13.221], [6.355, 5.517, -12.643], [-4.785, 2.759, -12.694], [0.014, 5.491, -12.682], [3.217, 5.536, -12.672], [-3.207, 5.512, -12.618], [-6.396, 3.624, -13.231], [-1.6, 2.772, -12.585], [-1.604, 6.422, -13.108], [-6.372, 3.679, -10.074], [3.197, 5.527, -10.672], [-4.779, 2.756, -10.685], [0.014, 5.509, -10.669], [-1.596, 2.76, -10.622], [-3.198, 5.512, -10.638], [-1.587, 6.432, -10.07], [3.179, 3.685, -10.066], [0.011, 3.674, -10.056], [1.597, 6.441, -10.072], [-1.596, 0.915, -10.039], [-3.198, 3.674, -10.042], [1.598, 2.756, -10.678], [-7.979, 2.762, -10.646], [1.596, 6.441, -8.088], [-3.194, 3.677, -8.071], [-1.595, 0.914, -8.068], [3.185, 3.681, -8.083], [0.005, 3.678, -8.076], [-7.967, 2.756, -7.471], [1.596, 2.755, -7.466], [-3.19, 5.522, -7.471], [0.003, 5.519, -7.47], [-1.59, 6.437, -8.084], [-4.788, 2.755, -7.467], [-1.593, 2.759, -7.466], [3.184, 5.519, -7.466], [-6.374, 3.679, -8.086], [-4.783, 2.76, -5.499], [-3.188, 5.524, -5.501], [-1.593, 2.761, -5.499], [0.002, 5.522, -5.502], [0.002, -0.002, -5.502], [1.596, 2.759, -5.498], [3.188, 5.522, -5.499], [-6.377, 3.679, -4.877], [3.189, 3.681, -4.878], [-3.189, 3.682, -4.879], [-1.593, 6.441, -4.879], [-1.594, 0.919, -4.879], [0.001, 3.68, -4.878], [1.594, 6.442, -4.877], [-6.377, 3.682, -2.917], [3.188, 3.682, -2.917], [-3.188, 3.682, -2.917], [-1.594, 6.443, -2.917], [-1.594, 0.92, -2.917], [0.0, 3.682, -2.917], [1.594, 6.443, -2.917], [-4.783, 2.761, -2.277], [-3.188, 5.522, -2.277], [-1.594, 2.761, -2.277], [0.0, 5.522, -2.277], [0.0, 0.0, -2.277], [1.594, 2.761, -2.277], [3.188, 5.522, -2.277], [-4.783, 2.761, -0.32], [-3.188, 5.522, -0.32], [-1.594, 2.761, -0.32], [0.0, 5.522, -0.32], [0.0, 0.0, -0.32], [1.594, 2.761, -0.32], [3.188, 5.522, -0.32], [-6.377, 3.682, 0.32], [3.188, 3.682, 0.32], [-3.188, 3.682, 0.32], [-1.594, 6.443, 0.32], [-1.594, 0.92, 0.32], [0.0, 3.682, 0.32], [1.594, 6.443, 0.32], [-6.377, 3.682, 2.277], [3.188, 3.682, 2.277], [-3.188, 3.682, 2.277], [-1.594, 6.443, 2.277], [-1.594, 0.92, 2.277], [0.0, 3.682, 2.277], [1.594, 6.443, 2.277], [-4.783, 2.761, 2.917], [-3.188, 5.522, 2.917], [-1.594, 2.761, 2.917], [0.0, 5.522, 2.917], [0.0, 0.0, 2.917], [1.594, 2.761, 2.917], [3.188, 5.522, 2.917], [-4.781, 2.763, 4.862], [-3.187, 5.526, 4.859], [-1.593, 2.764, 4.858], [0.001, 5.525, 4.863], [0.0, 0.004, 4.865], [1.596, 2.763, 4.86], [3.189, 5.525, 4.858], [-6.374, 3.686, 5.516], [3.189, 3.685, 5.512], [-3.186, 3.685, 5.511], [-1.596, 6.444, 5.512], [-1.6, 0.926, 5.515], [-0.0, 3.68, 5.513], [1.597, 6.443, 5.514], [3.19, 3.686, 7.448], [-3.182, 3.686, 7.446], [-0.001, 3.68, 7.449], [1.604, 6.438, 7.452], [-1.606, 0.932, 7.452], [-1.602, 6.445, 7.451], [-6.371, 3.692, 7.456], [-0.01, 0.012, 8.078], [0.0, 5.524, 8.089], [-4.77, 2.759, 8.097], [1.598, 2.778, 8.118], [-3.2, 5.519, 8.118], [3.194, 5.512, 8.139], [-1.595, 2.769, 8.133], [-0.029, 0.021, 9.995], [0.01, 5.523, 10.01], [-4.744, 2.76, 10.02], [1.598, 2.794, 10.054], [-3.208, 5.508, 10.055], [3.196, 5.495, 10.082], [-1.597, 2.79, 10.074], [-6.378, 3.692, 10.591], [-1.616, 6.459, 10.611], [1.616, 6.437, 10.691], [-1.604, 0.932, 10.736], [0.008, 3.7, 10.743], [-3.194, 3.688, 10.78], [3.195, 3.656, 10.826], [-6.356, 3.507, 12.41], [-1.328, 6.52, 12.441], [1.319, 6.5, 12.547], [-1.71, 1.083, 12.583], [-0.034, 3.802, 12.642], [3.252, 3.456, 12.716], [-3.186, 3.769, 12.712], [-1.593, 2.882, 13.159], [1.693, 4.612, 14.238], [-7.855, 2.812, 14.368], [1.195, 2.259, 14.299], [4.151, 5.074, 14.407], [-5.089, 3.254, 14.402], [-2.442, 5.81, 14.366], [2.618, 6.864, 14.513], [-1.435, 2.362, 15.006], [0.051, 6.24, 15.142], [-4.635, 5.59, 15.475], [2.816, 5.434, 16.565], [-1.912, 4.638, 16.543], [-6.57, 3.611, 16.523], [-3.869, 2.764, 16.548], [-2.45, 7.326, 16.58], [0.667, 3.618, 16.407], [-1.322, 1.806, 17.812], [0.259, 6.41, 17.836], [-4.505, 5.492, 18.098], [4.26, 5.057, 18.662], [-0.513, 4.108, 18.608], [-5.321, 3.168, 18.626], [-3.724, 1.331, 18.616], [-2.105, 5.972, 18.661], [1.045, 2.26, 18.589], [1.846, 4.568, 19.398], [-2.885, 3.62, 19.328], [-7.702, 2.751, 19.416], [-3.5, 6.411, 20.757], [-0.222, 2.73, 20.742], [1.361, 7.356, 20.701], [-2.333, 0.912, 20.728], [-0.819, 5.469, 20.711], [-5.583, 4.582, 20.75]]}, "structure_relaxed_in_r2scan": {"lattice_angstrom": [[6.377, 5.523, 0.0], [-7.971, 2.761, 0.0], [1.944, -0.017, 38.709]], "species": ["Al", "Al", "Al", "Cu", "Cu", "Cu", "Cu", "Cu", "Cu", "Al", "Al", "Al", "Al", "Al", "Al", "Al", "N", "Al", "N", "N", "N", "N", "N", "Al", "N", "Al", "N", "Ga", "Ga", "Ga", "Ga", "Ga", "N", "N", "N", "N", "N", "N", "Ga", "Ga", "Ga", "Ga", "Ga", "Ga", "Ga", "N", "N", "N", "N", "Ga", "N", "N", "N", "Ga", "Ga", "Ga", "Ga", "Ga", "Ga", "Ga", "Ga", "N", "N", "N", "N", "N", "N", "N", "Ga", "Ga", "Ga", "Ga", "Ga", "Ga", "Ga", "N", "N", "N", "N", "N", "N", "N", "Ga", "Ga", "Ga", "Ga", "Ga", "Ga", "Ga", "N", "N", "N", "N", "N", "N", "N", "Ga", "Ga", "Ga", "Ga", "Ga", "Ga", "Ga", "N", "N", "N", "N", "N", "N", "N", "Ga", "Ga", "Ga", "Ga", "Ga", "Ga", "Ga", "N", "N", "N", "N", "N", "N", "N", "Ga", "Ga", "Ga", "Ga", "Ga", "Ga", "Ga", "N", "N", "N", "N", "N", "N", "N", "Ga", "Ga", "Ga", "Ga", "Ga", "Ga", "Ga", "N", "N", "N", "N", "N", "N", "N", "Al", "Al", "Al", "Al", "Al", "Al", "Al", "N", "Cu", "Al", "Cu", "Cu", "Cu", "Cu", "Cu", "Al", "Al", "Al", "Al", "Al", "Al", "Al", "Al", "Al", "Al", "Al", "Al", "Cu", "Cu", "Cu", "Cu", "Cu", "Cu", "Al", "Al", "Al", "Al", "Al", "Al", "Al", "Al", "Al"], "cartesian_positions_angstrom": [[4.775, 5.553, -16.573], [-4.791, 3.7, -16.656], [-0.014, 4.504, -16.581], [0.807, 6.875, -15.812], [-4.029, 6.007, -15.746], [-2.455, 4.117, -15.742], [-7.108, 3.221, -15.733], [-0.804, 2.256, -15.579], [2.346, 5.038, -15.742], [-3.227, 1.847, -15.533], [-1.592, 6.418, -15.713], [1.598, 2.732, -15.409], [1.604, 6.433, -13.323], [-1.569, 0.982, -13.255], [3.22, 3.705, -13.282], [-3.168, 3.705, -13.271], [1.599, 2.754, -12.703], [-0.042, 3.649, -13.26], [6.354, 5.525, -12.63], [-4.782, 2.768, -12.695], [0.016, 5.494, -12.681], [3.219, 5.538, -12.681], [-3.199, 5.524, -12.613], [-6.399, 3.63, -13.279], [-1.603, 2.785, -12.586], [-1.597, 6.434, -13.122], [-6.37, 3.688, -10.063], [3.2, 5.533, -10.713], [-4.778, 2.767, -10.723], [0.019, 5.512, -10.7], [-1.596, 2.771, -10.652], [-3.2, 5.52, -10.666], [-1.583, 6.44, -10.061], [3.18, 3.694, -10.054], [0.015, 3.682, -10.046], [1.601, 6.45, -10.072], [-1.597, 0.924, -10.032], [-3.199, 3.683, -10.034], [1.6, 2.763, -10.711], [-7.978, 2.774, -10.67], [1.598, 6.448, -8.111], [-3.193, 3.684, -8.088], [-1.596, 0.922, -8.086], [3.185, 3.689, -8.099], [0.008, 3.684, -8.093], [-7.966, 2.763, -7.464], [1.598, 2.761, -7.458], [-3.188, 5.53, -7.464], [0.006, 5.526, -7.464], [-1.588, 6.443, -8.101], [-4.785, 2.761, -7.459], [-1.592, 2.767, -7.458], [3.185, 5.527, -7.458], [-6.372, 3.686, -8.104], [-4.783, 2.761, -5.507], [-3.188, 5.526, -5.508], [-1.593, 2.764, -5.505], [0.003, 5.525, -5.509], [0.002, 0.001, -5.509], [1.596, 2.762, -5.506], [3.187, 5.525, -5.506], [-6.376, 3.683, -4.869], [3.19, 3.684, -4.87], [-3.188, 3.684, -4.871], [-1.592, 6.444, -4.871], [-1.593, 0.922, -4.871], [0.002, 3.684, -4.87], [1.594, 6.445, -4.868], [-6.377, 3.682, -2.917], [3.188, 3.682, -2.917], [-3.188, 3.682, -2.917], [-1.594, 6.443, -2.917], [-1.594, 0.92, -2.917], [0.0, 3.682, -2.917], [1.594, 6.443, -2.917], [-4.783, 2.761, -2.277], [-3.188, 5.522, -2.277], [-1.594, 2.761, -2.277], [0.0, 5.522, -2.277], [0.0, 0.0, -2.277], [1.594, 2.761, -2.277], [3.188, 5.522, -2.277], [-4.783, 2.761, -0.32], [-3.188, 5.522, -0.32], [-1.594, 2.761, -0.32], [0.0, 5.522, -0.32], [0.0, 0.0, -0.32], [1.594, 2.761, -0.32], [3.188, 5.522, -0.32], [-6.377, 3.682, 0.32], [3.188, 3.682, 0.32], [-3.188, 3.682, 0.32], [-1.594, 6.443, 0.32], [-1.594, 0.92, 0.32], [0.0, 3.682, 0.32], [1.594, 6.443, 0.32], [-6.377, 3.682, 2.277], [3.188, 3.682, 2.277], [-3.188, 3.682, 2.277], [-1.594, 6.443, 2.277], [-1.594, 0.92, 2.277], [0.0, 3.682, 2.277], [1.594, 6.443, 2.277], [-4.783, 2.761, 2.917], [-3.188, 5.522, 2.917], [-1.594, 2.761, 2.917], [0.0, 5.522, 2.917], [0.0, 0.0, 2.917], [1.594, 2.761, 2.917], [3.188, 5.522, 2.917], [-4.785, 2.762, 4.871], [-3.191, 5.526, 4.868], [-1.597, 2.764, 4.866], [-0.003, 5.524, 4.872], [-0.004, 0.004, 4.876], [1.592, 2.764, 4.869], [3.186, 5.525, 4.865], [-6.377, 3.687, 5.509], [3.186, 3.687, 5.506], [-3.189, 3.685, 5.502], [-1.599, 6.444, 5.507], [-1.604, 0.927, 5.51], [-0.004, 3.681, 5.506], [1.594, 6.443, 5.508], [3.183, 3.69, 7.458], [-3.189, 3.686, 7.452], [-0.007, 3.683, 7.458], [1.6, 6.437, 7.462], [-1.615, 0.934, 7.464], [-1.609, 6.445, 7.461], [-6.376, 3.694, 7.465], [-0.016, 0.014, 8.057], [-0.003, 5.526, 8.077], [-4.776, 2.759, 8.08], [1.592, 2.78, 8.105], [-3.209, 5.519, 8.099], [3.188, 5.516, 8.139], [-1.601, 2.774, 8.12], [-0.036, 0.017, 9.99], [0.004, 5.527, 10.021], [-4.752, 2.757, 10.024], [1.587, 2.8, 10.063], [-3.222, 5.504, 10.057], [3.186, 5.503, 10.116], [-1.605, 2.797, 10.087], [-6.382, 3.69, 10.559], [-1.627, 6.456, 10.574], [1.599, 6.446, 10.699], [-1.602, 0.941, 10.715], [0.002, 3.708, 10.729], [-3.21, 3.687, 10.761], [3.187, 3.659, 10.814], [-6.404, 3.509, 12.39], [-1.366, 6.518, 12.424], [1.279, 6.51, 12.588], [-1.573, 1.064, 12.593], [-0.062, 3.847, 12.656], [3.3, 3.388, 12.733], [-3.204, 3.755, 12.725], [-1.605, 2.889, 13.143], [1.717, 4.582, 14.265], [-7.818, 2.766, 14.357], [1.194, 2.245, 14.281], [4.17, 5.06, 14.412], [-5.132, 3.177, 14.379], [-2.36, 5.836, 14.435], [2.629, 6.826, 14.546], [-1.438, 2.321, 14.98], [0.112, 6.261, 15.23], [-4.59, 5.507, 15.439], [2.822, 5.403, 16.58], [-1.917, 4.6, 16.596], [-6.589, 3.597, 16.577], [-3.903, 2.737, 16.552], [-2.388, 7.319, 16.622], [0.696, 3.549, 16.43], [-1.291, 1.796, 17.845], [0.288, 6.421, 17.915], [-4.49, 5.483, 18.067], [4.289, 5.037, 18.665], [-0.478, 4.102, 18.65], [-5.301, 3.177, 18.685], [-3.692, 1.331, 18.642], [-2.079, 5.943, 18.708], [1.076, 2.264, 18.646], [1.904, 4.562, 19.463], [-2.881, 3.613, 19.389], [-7.682, 2.736, 19.485], [-3.472, 6.388, 20.773], [-0.181, 2.728, 20.796], [1.399, 7.333, 20.74], [-2.271, 0.898, 20.736], [-0.78, 5.473, 20.772], [-5.546, 4.557, 20.797]]}}], "notes_on_the_results": {"notes": ["in cell 1 the two interfaces together hold much more N than the semiconductor's formula gives, as the search could add and remove atoms; a real contact with less N to draw on could have another barrier", "a negative interface energy may mean that the two crystals gain by reacting, or may come from where a free chemical potential was put in its range. The barrier is that of the arrangements found, and another search could give a different one", "the search could add or remove atoms at the chemical potentials given, as if from a reservoir, and the interface energy includes what that gained; had the two crystals been their only source, with pure elements left over, the same cells would give −0.16 J/m², or less if those elements reacted in turn"]}, "run_times": ["structure search with the learned potential PET-MAD (194 atoms): 1,151 s on 16 vCPUs (AMD EPYC).", "r²SCAN relaxation in our DFT code (194 atoms): 312 s on 16 vCPUs (AMD EPYC).", "r²SCAN single point in our DFT code (194 atoms): 1,942 s on 16 vCPUs (Intel Xeon)."]}